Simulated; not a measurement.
{"material": "amorphous Zn₀.₈Zr₀.₂O₁.₂ on GaN", "family": "amorphous insulators on GaN and silicon carbide", "design": {"channel": "GaN", "host": "Zn", "guest": "Zr", "share": 0.2, "nitrogen": 0}, "what": "one periodic stack of amorphous Zn₀.₈Zr₀.₂O₁.₂ and GaN(0001), with two interfaces", "formula": "Ga120Zn48Zr12H18N120O81", "method": "Quenched from the melt with the learned potential PET-MAD, and partly relaxed in r²SCAN with the channel's inner planes held. The barriers use this stack's line-up, HSE06 edges for the channel, and dielectric-dependent PBE0 edges for the vibrating glass. The channel is two mirrored halves, whose backs are capped with hydrogen and face each other across a gap.", "check_against_measurements": {"summary": "Barriers for holes were compared with 18 photoemission values from three groups, mostly of simple oxides on GaN. A change of insulator within one group's values was 0.63 eV off, against 1.03 eV for predicting no change, but among the metal oxides alone it was hardly better than predicting no change. Barriers for electrons failed the same check (1.6 eV off, no better than no change), and oxynitrides, the interface's own dipole and the other properties are unchecked.", "properties": {"barrier for holes": {"bar": "missed, with an error in a change of 0.63 eV, where 0.5 was allowed and predicting no change gives 1.03", "least_change_taken_as_resolved": "0.65 eV"}}, "failed": {"barrier for electrons": "an error in a change of 1.63 eV, against a bar of 0.50 and 1.60 for predicting no change"}}, "known_limit": "Against 12 measured cases on GaN and SiC, ten of this method's conduction edges were within about 0.8 eV, as often high as low. MgO's was about 3 eV too low, and that of an oxide of Al and Ti 1.5 eV too high. So a change in the barrier for electrons between insulators was no better than predicting none.", "caveats": ["By our own rule, a cell is partly crystallised if its cations' strongest Bragg peak is over half a perfect crystal's. Glassy ones have 0.15 to 0.4 of it, and some lie between.", "The hybrid's gaps of these glasses can miss those of real films by about 2 eV either way. Silica's is 9.9 eV against a measured 8.9 (Afanas'ev and Stesmans, 2000), and MgO's barriers on GaN are 2.3 eV for holes and 0.1 for electrons, against a measured 1.2 and 2.8 (Supardan and colleagues, 2019)."], "against_photoemission": "This very pair wasn't compared. In the check's ZnO on GaN, the barrier for holes is 0.71 eV below one group's measured value. This design may miss by another amount.", "quench_ps": 14.7, "partly_crystallised": false, "strongest_bragg_peak_of_the_cations": 0.277, "barriers_ev": {"electrons": -0.052, "holes": 0.73}, "r2scan_gap_at_one_k_point_ev": 1.974, "largest_force_left_ev_angstrom": 0.063, "structure_from_learned_potential": {"lattice_angstrom": [[9.567, 5.524, 0.0], [-9.567, 5.524, 0.0], [0.0, 0.0, 46.773]], "sites_fractional": [["Ga", 0.9993, 0.502, 0.6008], ["Ga", 0.1644, 0.8363, 0.5986], ["Ga", 0.9984, 0.0024, 0.6008], ["Ga", 0.166, 0.3382, 0.5996], ["Ga", 0.3325, 0.6702, 0.6011], ["Ga", 0.3305, 0.1677, 0.5996], ["Ga", 0.4999, 0.5013, 0.5985], ["Ga", 0.663, 0.8335, 0.6008], ["Ga", 0.4979, 0.0053, 0.5991], ["Ga", 0.6677, 0.3381, 0.5997], ["Ga", 0.8333, 0.6719, 0.6013], ["Ga", 0.8326, 0.1672, 0.6016], ["N", 0.1665, 0.6688, 0.5866], ["N", 0.3317, 0.0035, 0.5853], ["N", 0.1645, 0.1695, 0.5866], ["N", 0.3333, 0.5041, 0.5862], ["N", 0.4979, 0.8364, 0.5866], ["N", 0.499, 0.3334, 0.586], ["N", 0.6664, 0.6694, 0.5864], ["N", 0.8309, 0.9998, 0.587], ["N", 0.6677, 0.1711, 0.5866], ["N", 0.8336, 0.5045, 0.5867], ["N", 0.9974, 0.837, 0.586], ["N", 0.9975, 0.3342, 0.5865], ["Ga", 0.1668, 0.6666, 0.5447], ["Ga", 0.3333, 0.0005, 0.544], ["Ga", 0.1661, 0.1667, 0.5446], ["Ga", 0.3332, 0.5007, 0.5445], ["Ga", 0.4997, 0.8334, 0.5448], ["Ga", 0.5, 0.3329, 0.5443], ["Ga", 0.6674, 0.6676, 0.5446], ["Ga", 0.833, 1.0, 0.545], ["Ga", 0.6674, 0.1674, 0.5447], ["Ga", 0.8337, 0.501, 0.5448], ["Ga", 0.9992, 0.8338, 0.5445], ["Ga", 0.9992, 0.3332, 0.5448], ["N", 0.0, 0.5, 0.5307], ["N", 0.1667, 0.8333, 0.5307], ["N", 0.0, 0.0, 0.5307], ["N", 0.1667, 0.3333, 0.5307], ["N", 0.3333, 0.6667, 0.5307], ["N", 0.3333, 0.1667, 0.5307], ["N", 0.5, 0.5, 0.5307], ["N", 0.6667, 0.8333, 0.5307], ["N", 0.5, 0.0, 0.5307], ["N", 0.6667, 0.3333, 0.5307], ["N", 0.8333, 0.6667, 0.5307], ["N", 0.8333, 0.1667, 0.5307], ["Ga", 0.0, 0.5, 0.4888], ["Ga", 0.1667, 0.8333, 0.4888], ["Ga", 0.0, 0.0, 0.4888], ["Ga", 0.1667, 0.3333, 0.4888], ["Ga", 0.3333, 0.6667, 0.4888], ["Ga", 0.3333, 0.1667, 0.4888], ["Ga", 0.5, 0.5, 0.4888], ["Ga", 0.6667, 0.8333, 0.4888], ["Ga", 0.5, 0.0, 0.4888], ["Ga", 0.6667, 0.3333, 0.4888], ["Ga", 0.8333, 0.6667, 0.4888], ["Ga", 0.8333, 0.1667, 0.4888], ["N", 0.1667, 0.6667, 0.4751], ["N", 0.3333, 1.0, 0.4751], ["N", 0.1667, 0.1667, 0.4751], ["N", 0.3333, 0.5, 0.4751], ["N", 0.5, 0.8333, 0.4751], ["N", 0.5, 0.3333, 0.4751], ["N", 0.6667, 0.6667, 0.4751], ["N", 0.8333, 1.0, 0.4751], ["N", 0.6667, 0.1667, 0.4751], ["N", 0.8333, 0.5, 0.4751], ["N", 0.0, 0.8333, 0.4751], ["N", 1.0, 0.3333, 0.4751], ["Ga", 0.1667, 0.6667, 0.4333], ["Ga", 0.3333, 1.0, 0.4333], ["Ga", 0.1667, 0.1667, 0.4333], ["Ga", 0.3333, 0.5, 0.4333], ["Ga", 0.5, 0.8333, 0.4333], ["Ga", 0.5, 0.3333, 0.4333], ["Ga", 0.6667, 0.6667, 0.4333], ["Ga", 0.8333, 1.0, 0.4333], ["Ga", 0.6667, 0.1667, 0.4333], ["Ga", 0.8333, 0.5, 0.4333], ["Ga", 0.0, 0.8333, 0.4333], ["Ga", 1.0, 0.3333, 0.4333], ["N", 0.0, 0.5, 0.4196], ["N", 0.1667, 0.8333, 0.4196], ["N", 0.0, 0.0, 0.4196], ["N", 0.1667, 0.3333, 0.4196], ["N", 0.3333, 0.6667, 0.4196], ["N", 0.3333, 0.1667, 0.4196], ["N", 0.5, 0.5, 0.4196], ["N", 0.6667, 0.8333, 0.4196], ["N", 0.5, 0.0, 0.4196], ["N", 0.6667, 0.3333, 0.4196], ["N", 0.8333, 0.6667, 0.4196], ["N", 0.8333, 0.1667, 0.4196], ["Ga", 0.0, 0.5, 0.3778], ["Ga", 0.1667, 0.8333, 0.3778], ["Ga", 0.0, 0.0, 0.3778], ["Ga", 0.1667, 0.3333, 0.3778], ["Ga", 0.3333, 0.6667, 0.3778], ["Ga", 0.3333, 0.1667, 0.3778], ["Ga", 0.5, 0.5, 0.3778], ["Ga", 0.6667, 0.8333, 0.3778], ["Ga", 0.5, 0.0, 0.3778], ["Ga", 0.6667, 0.3333, 0.3778], ["Ga", 0.8333, 0.6667, 0.3778], ["Ga", 0.8333, 0.1667, 0.3778], ["N", 0.1667, 0.6667, 0.3641], ["N", 0.3333, 1.0, 0.3641], ["N", 0.1667, 0.1667, 0.3641], ["N", 0.3333, 0.5, 0.3641], ["N", 0.5, 0.8333, 0.3641], ["N", 0.5, 0.3333, 0.3641], ["N", 0.6667, 0.6667, 0.3641], ["N", 0.8333, 1.0, 0.3641], ["N", 0.6667, 0.1667, 0.3641], ["N", 0.8333, 0.5, 0.3641], ["N", 0.0, 0.8333, 0.3641], ["N", 1.0, 0.3333, 0.3641], ["H", 0.3333, 1.0, 0.3423], ["H", 0.1667, 0.1667, 0.3423], ["H", 0.3333, 0.5, 0.3423], ["H", 0.5, 0.8333, 0.3423], ["H", 0.6667, 0.6667, 0.3423], ["H", 0.6667, 0.1667, 0.3423], ["H", 0.8333, 0.5, 0.3423], ["H", 0.0, 0.8333, 0.3423], ["H", 1.0, 0.3333, 0.3423], ["Ga", 0.0062, 0.5053, 0.9997], ["Ga", 0.1731, 0.8389, 0.9992], ["Ga", 0.0065, 0.0055, 0.9996], ["Ga", 0.1741, 0.3383, 0.001], ["Ga", 0.3367, 0.671, 0.0012], ["Ga", 0.3395, 0.1705, 0.0004], ["Ga", 0.5056, 0.5057, 0.0017], ["Ga", 0.6721, 0.8395, 0.0016], ["Ga", 0.5069, 0.0046, 0.0008], ["Ga", 0.6749, 0.337, 0.0007], ["Ga", 0.839, 0.6707, 0.9998], ["Ga", 0.8407, 0.1718, 1.0], ["N", 0.1696, 0.6719, 0.0137], ["N", 0.3386, 0.0041, 0.0136], ["N", 0.1724, 0.1702, 0.0137], ["N", 0.3382, 0.5043, 0.0145], ["N", 0.5042, 0.837, 0.0146], ["N", 0.5064, 0.3369, 0.0137], ["N", 0.6738, 0.6721, 0.014], ["N", 0.841, 0.0056, 0.0139], ["N", 0.6739, 0.1711, 0.0141], ["N", 0.8395, 0.5051, 0.0136], ["N", 0.005, 0.838, 0.013], ["N", 0.0069, 0.3391, 0.0136], ["Ga", 0.1667, 0.6674, 0.0554], ["Ga", 0.3338, 0.0002, 0.0554], ["Ga", 0.1673, 0.1669, 0.0555], ["Ga", 0.3338, 0.5005, 0.0559], ["Ga", 0.5004, 0.8338, 0.0559], ["Ga", 0.5008, 0.3335, 0.0555], ["Ga", 0.668, 0.6675, 0.0557], ["Ga", 0.8348, 0.0011, 0.0555], ["Ga", 0.6677, 0.1672, 0.0556], ["Ga", 0.8344, 0.5009, 0.0554], ["Ga", 0.0008, 0.834, 0.0551], ["Ga", 0.0008, 0.3342, 0.0554], ["N", 0.0, 0.5, 0.0692], ["N", 0.1667, 0.8333, 0.0692], ["N", 0.0, 0.0, 0.0692], ["N", 0.1667, 0.3333, 0.0692], ["N", 0.3333, 0.6667, 0.0692], ["N", 0.3333, 0.1667, 0.0692], ["N", 0.5, 0.5, 0.0692], ["N", 0.6667, 0.8333, 0.0692], ["N", 0.5, 0.0, 0.0692], ["N", 0.6667, 0.3333, 0.0692], ["N", 0.8333, 0.6667, 0.0692], ["N", 0.8333, 0.1667, 0.0692], ["Ga", 0.0, 0.5, 0.1111], ["Ga", 0.1667, 0.8333, 0.1111], ["Ga", 0.0, 0.0, 0.1111], ["Ga", 0.1667, 0.3333, 0.1111], ["Ga", 0.3333, 0.6667, 0.1111], ["Ga", 0.3333, 0.1667, 0.1111], ["Ga", 0.5, 0.5, 0.1111], ["Ga", 0.6667, 0.8333, 0.1111], ["Ga", 0.5, 0.0, 0.1111], ["Ga", 0.6667, 0.3333, 0.1111], ["Ga", 0.8333, 0.6667, 0.1111], ["Ga", 0.8333, 0.1667, 0.1111], ["N", 0.1667, 0.6667, 0.1247], ["N", 0.3333, 1.0, 0.1247], ["N", 0.1667, 0.1667, 0.1247], ["N", 0.3333, 0.5, 0.1247], ["N", 0.5, 0.8333, 0.1247], ["N", 0.5, 0.3333, 0.1247], ["N", 0.6667, 0.6667, 0.1247], ["N", 0.8333, 1.0, 0.1247], ["N", 0.6667, 0.1667, 0.1247], ["N", 0.8333, 0.5, 0.1247], ["N", 0.0, 0.8333, 0.1247], ["N", 1.0, 0.3333, 0.1247], ["Ga", 0.1667, 0.6667, 0.1666], ["Ga", 0.3333, 1.0, 0.1666], ["Ga", 0.1667, 0.1667, 0.1666], ["Ga", 0.3333, 0.5, 0.1666], ["Ga", 0.5, 0.8333, 0.1666], ["Ga", 0.5, 0.3333, 0.1666], ["Ga", 0.6667, 0.6667, 0.1666], ["Ga", 0.8333, 1.0, 0.1666], ["Ga", 0.6667, 0.1667, 0.1666], ["Ga", 0.8333, 0.5, 0.1666], ["Ga", 0.0, 0.8333, 0.1666], ["Ga", 1.0, 0.3333, 0.1666], ["N", 0.0, 0.5, 0.1803], ["N", 0.1667, 0.8333, 0.1803], ["N", 0.0, 0.0, 0.1803], ["N", 0.1667, 0.3333, 0.1803], ["N", 0.3333, 0.6667, 0.1803], ["N", 0.3333, 0.1667, 0.1803], ["N", 0.5, 0.5, 0.1803], ["N", 0.6667, 0.8333, 0.1803], ["N", 0.5, 0.0, 0.1803], ["N", 0.6667, 0.3333, 0.1803], ["N", 0.8333, 0.6667, 0.1803], ["N", 0.8333, 0.1667, 0.1803], ["Ga", 0.0, 0.5, 0.2221], ["Ga", 0.1667, 0.8333, 0.2221], ["Ga", 0.0, 0.0, 0.2221], ["Ga", 0.1667, 0.3333, 0.2221], ["Ga", 0.3333, 0.6667, 0.2221], ["Ga", 0.3333, 0.1667, 0.2221], ["Ga", 0.5, 0.5, 0.2221], ["Ga", 0.6667, 0.8333, 0.2221], ["Ga", 0.5, 0.0, 0.2221], ["Ga", 0.6667, 0.3333, 0.2221], ["Ga", 0.8333, 0.6667, 0.2221], ["Ga", 0.8333, 0.1667, 0.2221], ["N", 0.1667, 0.6667, 0.2358], ["N", 0.3333, 1.0, 0.2358], ["N", 0.1667, 0.1667, 0.2358], ["N", 0.3333, 0.5, 0.2358], ["N", 0.5, 0.8333, 0.2358], ["N", 0.5, 0.3333, 0.2358], ["N", 0.6667, 0.6667, 0.2358], ["N", 0.8333, 1.0, 0.2358], ["N", 0.6667, 0.1667, 0.2358], ["N", 0.8333, 0.5, 0.2358], ["N", 0.0, 0.8333, 0.2358], ["N", 1.0, 0.3333, 0.2358], ["H", 0.3333, 1.0, 0.2576], ["H", 0.1667, 0.1667, 0.2576], ["H", 0.3333, 0.5, 0.2576], ["H", 0.5, 0.8333, 0.2576], ["H", 0.6667, 0.6667, 0.2576], ["H", 0.6667, 0.1667, 0.2576], ["H", 0.8333, 0.5, 0.2576], ["H", 0.0, 0.8333, 0.2576], ["H", 1.0, 0.3333, 0.2576], ["Zn", 0.8597, 0.8651, 0.8703], ["O", 0.3575, 0.1755, 0.7927], ["O", 0.3665, 0.0359, 0.8544], ["O", 0.8671, 0.351, 0.9105], ["O", 0.338, 0.6671, 0.6415], ["Zn", 0.3569, 0.5266, 0.9411], ["O", 0.1646, 0.8613, 0.6371], ["O", 0.9449, 0.3313, 0.7515], ["O", 0.5242, 0.8687, 0.7395], ["O", 0.4816, 0.8528, 0.8601], ["Zr", 0.2362, 0.3902, 0.8784], ["Zn", 0.6523, 0.8233, 0.7135], ["Zn", 0.6999, 0.6291, 0.7729], ["O", 0.1154, 0.0453, 0.7424], ["O", 0.3872, 0.8861, 0.6902], ["O", 0.1667, 0.3466, 0.6393], ["O", 0.6982, 0.4201, 0.7568], ["O", 0.3345, 0.6727, 0.9622], ["Zn", 0.0179, 0.3437, 0.9419], ["O", 0.1718, 0.6989, 0.8235], ["Zn", 0.5204, 0.3548, 0.9456], ["O", 0.7438, 0.2483, 0.7005], ["O", 0.8906, 0.0516, 0.8567], ["O", 0.225, 0.5271, 0.9096], ["Zr", 0.145, 0.1923, 0.666], ["O", 0.6705, 0.3485, 0.6406], ["O", 0.6595, 0.9772, 0.6896], ["Zn", 0.8327, 0.9987, 0.9394], ["O", 0.9974, 0.0125, 0.6414], ["O", 0.3735, 0.0535, 0.735], ["Zn", 0.9356, 0.2946, 0.7052], ["Zn", 0.3898, 0.7077, 0.8901], ["O", 0.7093, 0.1684, 0.8594], ["Zr", 0.5563, 0.0601, 0.7137], ["Zn", 0.9495, 0.0049, 0.7209], ["O", 0.0055, 0.5044, 0.9597], ["Zr", 0.778, 0.3142, 0.7796], ["O", 0.6142, 0.2524, 0.8057], ["O", 0.0217, 0.8561, 0.8549], ["Zr", 0.6479, 0.9605, 0.7737], ["O", 0.3552, 0.338, 0.91], ["Zn", 0.4431, 0.2028, 0.8299], ["O", 0.2178, 0.2112, 0.8588], ["O", 0.4296, 0.9072, 0.7938], ["O", 0.1728, 0.0145, 0.9116], ["Zn", 0.2757, 0.7286, 0.7815], ["Zn", 0.6771, 0.6888, 0.9426], ["Zr", 0.8731, 0.1966, 0.8847], ["Zn", 0.679, 0.1854, 0.657], ["O", 0.634, 0.1305, 0.7556], ["O", 0.8529, 0.8498, 0.9137], ["O", 0.8437, 0.6784, 0.6406], ["Zn", 0.9582, 0.1761, 0.7709], ["O", 0.2152, 0.5229, 0.7864], ["Zn", 0.4886, 0.6325, 0.6571], ["O", 0.3295, 0.3319, 0.6877], ["O", 0.1978, 0.0643, 0.6881], ["Zn", 0.6382, 0.5447, 0.83], ["O", 0.6409, 0.8211, 0.6406], ["Zr", 0.1921, 0.1871, 0.9335], ["Zn", 0.5852, 0.5891, 0.89], ["O", 0.5126, 0.5027, 0.7974], ["Zn", 0.737, 0.3349, 0.8393], ["O", 0.3467, 0.1827, 0.9601], ["Zn", 0.5089, 0.3472, 0.7739], ["Zr", 0.3012, 0.983, 0.6663], ["O", 0.8075, 0.6509, 0.806], ["Zn", 0.2924, 0.197, 0.7232], ["Zr", 0.0069, 0.7421, 0.82], ["O", 0.0636, 0.3561, 0.8541], ["O", 0.1843, 0.3392, 0.961], ["O", 0.7375, 0.0542, 0.9109], ["O", 0.6457, 0.8601, 0.8104], ["Zn", 0.1761, 0.9189, 0.7265], ["O", 0.6627, 0.4853, 0.9133], ["Zn", 0.1203, 0.4966, 0.7469], ["Zn", 0.7192, 0.3979, 0.7161], ["Zr", 0.4928, 0.3392, 0.6644], ["O", 0.688, 0.6984, 0.8583], ["O", 0.1176, 0.2208, 0.7948], ["Zn", 0.4747, 0.5096, 0.7192], ["Zn", 0.1591, 0.0722, 0.7827], ["O", 0.8515, 0.1771, 0.9606], ["Zn", 0.3528, 0.8728, 0.8332], ["O", 0.7986, 0.1465, 0.7981], ["O", 0.6764, 0.8488, 0.9622], ["Zn", 0.5042, 0.8699, 0.6579], ["O", 0.0101, 0.6708, 0.9151], ["Zn", 0.061, 0.1802, 0.834], ["O", 0.6068, 0.4697, 0.6965], ["Zn", 0.8492, 0.5189, 0.6556], ["Zn", 0.5052, 0.0191, 0.8819], ["Zn", 0.7792, 0.6666, 0.7035], ["O", 0.518, 0.153, 0.9122], ["O", 0.204, 0.6971, 0.742], ["O", 0.5039, 0.4909, 0.6379], ["O", 0.1139, 0.8151, 0.6918], ["Zn", 0.3099, 0.4147, 0.7841], ["O", 0.3998, 0.5568, 0.8612], ["Zr", 0.8438, 0.4963, 0.9313], ["Zn", 0.9887, 0.839, 0.6608], ["O", 0.0204, 0.0159, 0.959], ["Zn", 0.359, 0.0009, 0.937], ["O", 0.3649, 0.8436, 0.9151], ["O", 0.1763, 0.8529, 0.9596], ["O", 0.5222, 0.6786, 0.9171], ["O", 0.3251, 0.173, 0.6399], ["Zn", 0.0725, 0.6338, 0.7002], ["O", 0.4913, 0.1646, 0.6841], ["O", 0.0015, 0.1687, 0.6952], ["O", 0.8737, 0.5597, 0.6978], ["O", 0.5171, 0.0099, 0.9617], ["O", 0.0005, 0.5022, 0.6401], ["Zn", 0.3571, 0.7315, 0.7159], ["O", 0.8445, 0.8589, 0.6923], ["O", 0.373, 0.3658, 0.7476], ["Zn", 0.1617, 0.5066, 0.6574], ["O", 0.5848, 0.3729, 0.8533], ["O", 0.8141, 0.1463, 0.6407], ["O", 0.4874, 0.0175, 0.6386], ["Zn", 0.1925, 0.0254, 0.8674], ["Zn", 0.0926, 0.488, 0.8211], ["O", 0.8239, 0.0008, 0.752], ["O", 0.0583, 0.2317, 0.9091], ["O", 0.4659, 0.6567, 0.6977], ["Zn", 0.5258, 0.3039, 0.8906], ["Zn", 0.5044, 0.8358, 0.9428], ["O", 0.1058, 0.8851, 0.7934], ["O", 0.1091, 0.4822, 0.6998], ["Zn", 0.4232, 0.059, 0.7747], ["Zr", 0.0153, 0.841, 0.9319], ["O", 0.5127, 0.5133, 0.9623], ["Zn", 0.6764, 0.1617, 0.9391], ["Zn", 0.1911, 0.6751, 0.9337], ["O", 0.8449, 0.6733, 0.9593], ["O", 0.9002, 0.4497, 0.8141], ["Zn", 0.8083, 0.9841, 0.6611], ["Zn", 0.7277, 0.032, 0.8333], ["O", 0.6872, 0.3445, 0.9606], ["Zn", 0.5412, 0.729, 0.8396], ["O", 0.6667, 0.6764, 0.7371]]}, "structure_after_r2scan": {"lattice_angstrom": [[9.567, 5.524, 0.0], [-9.567, 5.524, 0.0], [0.0, 0.0, 46.773]], "sites_fractional": [["Ga", 0.9966, 0.4975, 0.6005], ["Ga", 0.1613, 0.8317, 0.5983], ["Ga", 0.9947, 0.9969, 0.6005], ["Ga", 0.1632, 0.3332, 0.5995], ["Ga", 0.3294, 0.6647, 0.6009], ["Ga", 0.3271, 0.1625, 0.5995], ["Ga", 0.4972, 0.496, 0.5985], ["Ga", 0.6598, 0.8285, 0.6006], ["Ga", 0.4942, 0.9997, 0.5989], ["Ga", 0.6646, 0.3331, 0.5996], ["Ga", 0.8307, 0.6666, 0.601], ["Ga", 0.829, 0.1621, 0.6015], ["N", 0.1639, 0.6645, 0.5865], ["N", 0.3287, 0.9991, 0.5851], ["N", 0.1615, 0.1647, 0.5865], ["N", 0.3309, 0.4992, 0.5862], ["N", 0.495, 0.8316, 0.5865], ["N", 0.4961, 0.3285, 0.586], ["N", 0.6637, 0.6645, 0.5864], ["N", 0.8278, 0.9954, 0.5868], ["N", 0.6644, 0.1662, 0.5865], ["N", 0.8308, 0.4996, 0.5866], ["N", 0.9945, 0.8324, 0.5858], ["N", 0.9948, 0.3296, 0.5865], ["Ga", 0.1666, 0.6662, 0.5447], ["Ga", 0.333, 0.0002, 0.544], ["Ga", 0.1658, 0.1663, 0.5446], ["Ga", 0.3329, 0.5002, 0.5445], ["Ga", 0.4993, 0.8329, 0.5447], ["Ga", 0.4997, 0.3324, 0.5443], ["Ga", 0.6671, 0.667, 0.5447], ["Ga", 0.8327, 0.9995, 0.545], ["Ga", 0.667, 0.1669, 0.5447], ["Ga", 0.8334, 0.5004, 0.5448], ["Ga", 0.9988, 0.8333, 0.5444], ["Ga", 0.9989, 0.3326, 0.5448], ["N", 0.0, 0.5, 0.5307], ["N", 0.1667, 0.8333, 0.5307], ["N", 0.0, 0.0, 0.5307], ["N", 0.1667, 0.3333, 0.5307], ["N", 0.3333, 0.6667, 0.5307], ["N", 0.3333, 0.1667, 0.5307], ["N", 0.5, 0.5, 0.5307], ["N", 0.6667, 0.8333, 0.5307], ["N", 0.5, 0.0, 0.5307], ["N", 0.6667, 0.3333, 0.5307], ["N", 0.8333, 0.6667, 0.5307], ["N", 0.8333, 0.1667, 0.5307], ["Ga", 0.0, 0.5, 0.4888], ["Ga", 0.1667, 0.8333, 0.4888], ["Ga", 0.0, 0.0, 0.4888], ["Ga", 0.1667, 0.3333, 0.4888], ["Ga", 0.3333, 0.6667, 0.4888], ["Ga", 0.3333, 0.1667, 0.4888], ["Ga", 0.5, 0.5, 0.4888], ["Ga", 0.6667, 0.8333, 0.4888], ["Ga", 0.5, 0.0, 0.4888], ["Ga", 0.6667, 0.3333, 0.4888], ["Ga", 0.8333, 0.6667, 0.4888], ["Ga", 0.8333, 0.1667, 0.4888], ["N", 0.1667, 0.6667, 0.4751], ["N", 0.3333, 1.0, 0.4751], ["N", 0.1667, 0.1667, 0.4751], ["N", 0.3333, 0.5, 0.4751], ["N", 0.5, 0.8333, 0.4751], ["N", 0.5, 0.3333, 0.4751], ["N", 0.6667, 0.6667, 0.4751], ["N", 0.8333, 1.0, 0.4751], ["N", 0.6667, 0.1667, 0.4751], ["N", 0.8333, 0.5, 0.4751], ["N", 0.0, 0.8333, 0.4751], ["N", 1.0, 0.3333, 0.4751], ["Ga", 0.1667, 0.6667, 0.4333], ["Ga", 0.3333, 1.0, 0.4333], ["Ga", 0.1667, 0.1667, 0.4333], ["Ga", 0.3333, 0.5, 0.4333], ["Ga", 0.5, 0.8333, 0.4333], ["Ga", 0.5, 0.3333, 0.4333], ["Ga", 0.6667, 0.6667, 0.4333], ["Ga", 0.8333, 1.0, 0.4333], ["Ga", 0.6667, 0.1667, 0.4333], ["Ga", 0.8333, 0.5, 0.4333], ["Ga", 0.0, 0.8333, 0.4333], ["Ga", 1.0, 0.3333, 0.4333], ["N", 0.0, 0.5, 0.4196], ["N", 0.1667, 0.8333, 0.4196], ["N", 0.0, 0.0, 0.4196], ["N", 0.1667, 0.3333, 0.4196], ["N", 0.3333, 0.6667, 0.4196], ["N", 0.3333, 0.1667, 0.4196], ["N", 0.5, 0.5, 0.4196], ["N", 0.6667, 0.8333, 0.4196], ["N", 0.5, 0.0, 0.4196], ["N", 0.6667, 0.3333, 0.4196], ["N", 0.8333, 0.6667, 0.4196], ["N", 0.8333, 0.1667, 0.4196], ["Ga", 0.0, 0.5, 0.3778], ["Ga", 0.1667, 0.8333, 0.3778], ["Ga", 0.0, 0.0, 0.3778], ["Ga", 0.1667, 0.3333, 0.3778], ["Ga", 0.3333, 0.6667, 0.3778], ["Ga", 0.3333, 0.1667, 0.3778], ["Ga", 0.5, 0.5, 0.3778], ["Ga", 0.6667, 0.8333, 0.3778], ["Ga", 0.5, 0.0, 0.3778], ["Ga", 0.6667, 0.3333, 0.3778], ["Ga", 0.8333, 0.6667, 0.3778], ["Ga", 0.8333, 0.1667, 0.3778], ["N", 0.1667, 0.6667, 0.3641], ["N", 0.3333, 1.0, 0.3641], ["N", 0.1667, 0.1667, 0.3641], ["N", 0.3333, 0.5, 0.3641], ["N", 0.5, 0.8333, 0.3641], ["N", 0.5, 0.3333, 0.3641], ["N", 0.6667, 0.6667, 0.3641], ["N", 0.8333, 1.0, 0.3641], ["N", 0.6667, 0.1667, 0.3641], ["N", 0.8333, 0.5, 0.3641], ["N", 0.0, 0.8333, 0.3641], ["N", 1.0, 0.3333, 0.3641], ["H", 0.3333, 1.0, 0.3423], ["H", 0.1667, 0.1667, 0.3423], ["H", 0.3333, 0.5, 0.3423], ["H", 0.5, 0.8333, 0.3423], ["H", 0.6667, 0.6667, 0.3423], ["H", 0.6667, 0.1667, 0.3423], ["H", 0.8333, 0.5, 0.3423], ["H", 0.0, 0.8333, 0.3423], ["H", 1.0, 0.3333, 0.3423], ["Ga", 0.0043, 0.5024, 0.9991], ["Ga", 0.1704, 0.8356, 0.9991], ["Ga", 0.0036, 0.0019, 0.9996], ["Ga", 0.1718, 0.3351, 0.0005], ["Ga", 0.3348, 0.6679, 0.0013], ["Ga", 0.3372, 0.1673, 0.0001], ["Ga", 0.5035, 0.5028, 0.0013], ["Ga", 0.6694, 0.8364, 0.0013], ["Ga", 0.5047, 0.0013, 0.0004], ["Ga", 0.6729, 0.3336, 0.0004], ["Ga", 0.8361, 0.6669, 0.9995], ["Ga", 0.8392, 0.1697, 0.9992], ["N", 0.1675, 0.6689, 0.0136], ["N", 0.3366, 0.0012, 0.0134], ["N", 0.1703, 0.1671, 0.0135], ["N", 0.3363, 0.501, 0.0144], ["N", 0.5024, 0.8344, 0.0145], ["N", 0.5046, 0.3341, 0.0134], ["N", 0.6716, 0.6693, 0.0138], ["N", 0.8387, 0.0032, 0.0136], ["N", 0.6721, 0.1679, 0.0138], ["N", 0.8377, 0.5019, 0.0134], ["N", 0.0025, 0.8347, 0.0129], ["N", 0.0053, 0.3368, 0.0133], ["Ga", 0.1663, 0.667, 0.0553], ["Ga", 0.3336, 0.9999, 0.0553], ["Ga", 0.167, 0.1666, 0.0554], ["Ga", 0.3335, 0.5001, 0.0558], ["Ga", 0.5002, 0.8336, 0.0558], ["Ga", 0.5006, 0.3332, 0.0554], ["Ga", 0.6677, 0.6672, 0.0556], ["Ga", 0.8344, 0.0009, 0.0553], ["Ga", 0.6675, 0.1668, 0.0554], ["Ga", 0.8342, 0.5005, 0.0553], ["Ga", 0.0004, 0.8336, 0.055], ["Ga", 0.0006, 0.334, 0.0552], ["N", 0.0, 0.5, 0.0692], ["N", 0.1667, 0.8333, 0.0692], ["N", 0.0, 0.0, 0.0692], ["N", 0.1667, 0.3333, 0.0692], ["N", 0.3333, 0.6667, 0.0692], ["N", 0.3333, 0.1667, 0.0692], ["N", 0.5, 0.5, 0.0692], ["N", 0.6667, 0.8333, 0.0692], ["N", 0.5, 0.0, 0.0692], ["N", 0.6667, 0.3333, 0.0692], ["N", 0.8333, 0.6667, 0.0692], ["N", 0.8333, 0.1667, 0.0692], ["Ga", 0.0, 0.5, 0.1111], ["Ga", 0.1667, 0.8333, 0.1111], ["Ga", 0.0, 0.0, 0.1111], ["Ga", 0.1667, 0.3333, 0.1111], ["Ga", 0.3333, 0.6667, 0.1111], ["Ga", 0.3333, 0.1667, 0.1111], ["Ga", 0.5, 0.5, 0.1111], ["Ga", 0.6667, 0.8333, 0.1111], ["Ga", 0.5, 0.0, 0.1111], ["Ga", 0.6667, 0.3333, 0.1111], ["Ga", 0.8333, 0.6667, 0.1111], ["Ga", 0.8333, 0.1667, 0.1111], ["N", 0.1667, 0.6667, 0.1247], ["N", 0.3333, 1.0, 0.1247], ["N", 0.1667, 0.1667, 0.1247], ["N", 0.3333, 0.5, 0.1247], ["N", 0.5, 0.8333, 0.1247], ["N", 0.5, 0.3333, 0.1247], ["N", 0.6667, 0.6667, 0.1247], ["N", 0.8333, 1.0, 0.1247], ["N", 0.6667, 0.1667, 0.1247], ["N", 0.8333, 0.5, 0.1247], ["N", 0.0, 0.8333, 0.1247], ["N", 1.0, 0.3333, 0.1247], ["Ga", 0.1667, 0.6667, 0.1666], ["Ga", 0.3333, 1.0, 0.1666], ["Ga", 0.1667, 0.1667, 0.1666], ["Ga", 0.3333, 0.5, 0.1666], ["Ga", 0.5, 0.8333, 0.1666], ["Ga", 0.5, 0.3333, 0.1666], ["Ga", 0.6667, 0.6667, 0.1666], ["Ga", 0.8333, 1.0, 0.1666], ["Ga", 0.6667, 0.1667, 0.1666], ["Ga", 0.8333, 0.5, 0.1666], ["Ga", 0.0, 0.8333, 0.1666], ["Ga", 1.0, 0.3333, 0.1666], ["N", 0.0, 0.5, 0.1803], ["N", 0.1667, 0.8333, 0.1803], ["N", 0.0, 0.0, 0.1803], ["N", 0.1667, 0.3333, 0.1803], ["N", 0.3333, 0.6667, 0.1803], ["N", 0.3333, 0.1667, 0.1803], ["N", 0.5, 0.5, 0.1803], ["N", 0.6667, 0.8333, 0.1803], ["N", 0.5, 0.0, 0.1803], ["N", 0.6667, 0.3333, 0.1803], ["N", 0.8333, 0.6667, 0.1803], ["N", 0.8333, 0.1667, 0.1803], ["Ga", 0.0, 0.5, 0.2221], ["Ga", 0.1667, 0.8333, 0.2221], ["Ga", 0.0, 0.0, 0.2221], ["Ga", 0.1667, 0.3333, 0.2221], ["Ga", 0.3333, 0.6667, 0.2221], ["Ga", 0.3333, 0.1667, 0.2221], ["Ga", 0.5, 0.5, 0.2221], ["Ga", 0.6667, 0.8333, 0.2221], ["Ga", 0.5, 0.0, 0.2221], ["Ga", 0.6667, 0.3333, 0.2221], ["Ga", 0.8333, 0.6667, 0.2221], ["Ga", 0.8333, 0.1667, 0.2221], ["N", 0.1667, 0.6667, 0.2358], ["N", 0.3333, 1.0, 0.2358], ["N", 0.1667, 0.1667, 0.2358], ["N", 0.3333, 0.5, 0.2358], ["N", 0.5, 0.8333, 0.2358], ["N", 0.5, 0.3333, 0.2358], ["N", 0.6667, 0.6667, 0.2358], ["N", 0.8333, 1.0, 0.2358], ["N", 0.6667, 0.1667, 0.2358], ["N", 0.8333, 0.5, 0.2358], ["N", 0.0, 0.8333, 0.2358], ["N", 1.0, 0.3333, 0.2358], ["H", 0.3333, 1.0, 0.2576], ["H", 0.1667, 0.1667, 0.2576], ["H", 0.3333, 0.5, 0.2576], ["H", 0.5, 0.8333, 0.2576], ["H", 0.6667, 0.6667, 0.2576], ["H", 0.6667, 0.1667, 0.2576], ["H", 0.8333, 0.5, 0.2576], ["H", 0.0, 0.8333, 0.2576], ["H", 1.0, 0.3333, 0.2576], ["Zn", 0.8444, 0.8462, 0.8706], ["O", 0.3397, 0.1526, 0.7918], ["O", 0.3499, 0.0156, 0.8536], ["O", 0.858, 0.3398, 0.9099], ["O", 0.3324, 0.6556, 0.6411], ["Zn", 0.3484, 0.5165, 0.9414], ["O", 0.1573, 0.8514, 0.6367], ["O", 0.9269, 0.3063, 0.7512], ["O", 0.5092, 0.8472, 0.7392], ["O", 0.4613, 0.8325, 0.8601], ["Zr", 0.2211, 0.3699, 0.878], ["Zn", 0.6396, 0.8054, 0.7139], ["Zn", 0.6827, 0.605, 0.7729], ["O", 0.0997, 0.0325, 0.7416], ["O", 0.376, 0.8681, 0.6899], ["O", 0.1602, 0.3352, 0.6392], ["O", 0.6826, 0.3985, 0.7567], ["O", 0.3299, 0.6645, 0.9623], ["Zn", 0.0195, 0.3437, 0.9398], ["O", 0.1521, 0.6782, 0.8223], ["Zn", 0.5154, 0.3466, 0.9459], ["O", 0.7297, 0.2297, 0.7003], ["O", 0.8758, 0.0331, 0.8569], ["O", 0.2082, 0.5055, 0.9106], ["Zr", 0.1343, 0.1788, 0.6656], ["O", 0.6631, 0.3376, 0.6404], ["O", 0.6481, 0.9605, 0.6895], ["Zn", 0.8278, 0.9936, 0.9399], ["O", 0.9895, 0.0011, 0.6409], ["O", 0.3577, 0.0362, 0.734], ["Zn", 0.9211, 0.2749, 0.7053], ["Zn", 0.3698, 0.6889, 0.8905], ["O", 0.6945, 0.1471, 0.8594], ["Zr", 0.5442, 0.0425, 0.7135], ["Zn", 0.9311, 0.9871, 0.7207], ["O", 0.003, 0.502, 0.9589], ["Zr", 0.7612, 0.2914, 0.7794], ["O", 0.5953, 0.2267, 0.8053], ["O", 0.0079, 0.8446, 0.854], ["Zr", 0.6282, 0.9365, 0.7739], ["O", 0.3447, 0.3205, 0.9087], ["Zn", 0.4248, 0.1826, 0.8292], ["O", 0.207, 0.1959, 0.8578], ["O", 0.4097, 0.8829, 0.793], ["O", 0.1619, 0.0026, 0.9114], ["Zn", 0.2545, 0.703, 0.7816], ["Zn", 0.6699, 0.6822, 0.9419], ["Zr", 0.8597, 0.1803, 0.8844], ["Zn", 0.6681, 0.1722, 0.657], ["O", 0.6161, 0.1078, 0.7554], ["O", 0.8414, 0.836, 0.9139], ["O", 0.8388, 0.6666, 0.6402], ["Zn", 0.9387, 0.1512, 0.7713], ["O", 0.197, 0.498, 0.7866], ["Zn", 0.484, 0.6209, 0.6571], ["O", 0.3182, 0.314, 0.6877], ["O", 0.1838, 0.0466, 0.6873], ["Zn", 0.6231, 0.5244, 0.8303], ["O", 0.6341, 0.8102, 0.6401], ["Zr", 0.1833, 0.1751, 0.9337], ["Zn", 0.5691, 0.5714, 0.8902], ["O", 0.4976, 0.4789, 0.7975], ["Zn", 0.7167, 0.3113, 0.8391], ["O", 0.3416, 0.1741, 0.9597], ["Zn", 0.4924, 0.3238, 0.7735], ["Zr", 0.291, 0.967, 0.6664], ["O", 0.7917, 0.6278, 0.8059], ["Zn", 0.2775, 0.1832, 0.7231], ["Zr", 0.9908, 0.7266, 0.8195], ["O", 0.0475, 0.3357, 0.8543], ["O", 0.1807, 0.3315, 0.9605], ["O", 0.7262, 0.0395, 0.9112], ["O", 0.6274, 0.8373, 0.8106], ["Zn", 0.1591, 0.9079, 0.7251], ["O", 0.6517, 0.4704, 0.9126], ["Zn", 0.1061, 0.4687, 0.747], ["Zn", 0.7073, 0.3804, 0.7161], ["Zr", 0.4835, 0.324, 0.6642], ["O", 0.6731, 0.6787, 0.8583], ["O", 0.0987, 0.1975, 0.7949], ["Zn", 0.4628, 0.4923, 0.7193], ["Zn", 0.1414, 0.0517, 0.7822], ["O", 0.8505, 0.175, 0.9598], ["Zn", 0.3347, 0.8512, 0.8327], ["O", 0.7791, 0.1215, 0.7978], ["O", 0.6702, 0.8413, 0.9618], ["Zn", 0.4949, 0.8559, 0.6576], ["O", 0.9963, 0.6608, 0.9141], ["Zn", 0.0446, 0.1581, 0.834], ["O", 0.5954, 0.4525, 0.6965], ["Zn", 0.8444, 0.5076, 0.656], ["Zn", 0.4912, 0.0034, 0.8809], ["Zn", 0.767, 0.6484, 0.7039], ["O", 0.5071, 0.137, 0.9113], ["O", 0.1875, 0.6688, 0.7417], ["O", 0.4957, 0.4771, 0.6378], ["O", 0.1033, 0.7969, 0.6916], ["Zn", 0.2953, 0.3931, 0.785], ["O", 0.3832, 0.5396, 0.8615], ["Zr", 0.8344, 0.4858, 0.9304], ["Zn", 0.9787, 0.8261, 0.6615], ["O", 0.0129, 0.0072, 0.9589], ["Zn", 0.3518, 0.9908, 0.9369], ["O", 0.3496, 0.8268, 0.9154], ["O", 0.1687, 0.8429, 0.9594], ["O", 0.5098, 0.6659, 0.9168], ["O", 0.3168, 0.1619, 0.6395], ["Zn", 0.0609, 0.6168, 0.7029], ["O", 0.4808, 0.1478, 0.6835], ["O", 0.9843, 0.1481, 0.6938], ["O", 0.863, 0.5428, 0.6981], ["O", 0.5115, 0.0011, 0.9611], ["O", 0.9954, 0.4925, 0.6397], ["Zn", 0.3438, 0.7122, 0.7156], ["O", 0.8325, 0.8398, 0.6919], ["O", 0.3582, 0.3499, 0.7477], ["Zn", 0.1545, 0.4956, 0.6579], ["O", 0.5669, 0.3507, 0.8529], ["O", 0.8041, 0.1346, 0.6402], ["O", 0.4783, 0.0042, 0.6382], ["Zn", 0.1795, 0.0091, 0.8677], ["Zn", 0.0732, 0.4662, 0.8212], ["O", 0.8038, 0.9777, 0.7516], ["O", 0.0482, 0.2148, 0.9087], ["O", 0.4547, 0.6389, 0.6974], ["Zn", 0.5062, 0.2867, 0.8908], ["Zn", 0.4974, 0.8269, 0.9422], ["O", 0.084, 0.8622, 0.7913], ["O", 0.0951, 0.4616, 0.6995], ["Zn", 0.4048, 0.0352, 0.7739], ["Zr", 0.0045, 0.8291, 0.9319], ["O", 0.5078, 0.5059, 0.9618], ["Zn", 0.6702, 0.1528, 0.9385], ["Zn", 0.1811, 0.6671, 0.9359], ["O", 0.8376, 0.664, 0.9591], ["O", 0.8804, 0.421, 0.8138], ["Zn", 0.7997, 0.9736, 0.6615], ["Zn", 0.7135, 0.0107, 0.8333], ["O", 0.6818, 0.3353, 0.9603], ["Zn", 0.5254, 0.711, 0.8405], ["O", 0.6546, 0.6574, 0.7371]]}, "definitions": "The barrier for holes is the channel's valence edge less the insulator's, and that for electrons is the insulator's conduction edge less the channel's. By our own rule, the glass's valence edge passes over one filled level for every 20 anions, which in oxides usually puts it 0.2 to 0.7 eV under the highest, and with nitrogen can put it further. Its conduction edge passes over up to as many empty levels that are spread over fewer than ten atoms.", "run_times": ["r²SCAN and HSE06 on the channel's crystal (4 atoms): 11 s on 16 vCPUs (Intel Xeon).", "melt, quench and vibrations of the glass with PET-MAD, 6 runs (132 atoms): 3,112 to 4,442 s each on 4 vCPUs (AMD EPYC).", "r²SCAN relaxation of the glass in the DFT code, 6 runs (132 atoms): 168 to 598 s each on 16 vCPUs (AMD EPYC).", "levels of the glass in the DFT code, once with HSE06 and twice with dielectric-dependent PBE0, 6 runs (132 atoms): 470 to 1,193 s each on 16 vCPUs (AMD EPYC, Intel Xeon).", "melt and quench of the insulator on the channel with PET-MAD, 10 runs (309 atoms): 808 to 10,649 s each on 16 vCPUs (AMD EPYC, Intel Xeon).", "r²SCAN relaxation of the stack in the DFT code, 10 runs (399 atoms): 396 to 1,175 s each on 16 vCPUs (AMD EPYC, Intel Xeon)."]}